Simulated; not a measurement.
{"series": "A free film of ZrO2, 6 layers of cations thick, with 4 in each, at its crystal's own lattice, doped with 1 × (1 Sn for Zr) in the cell", "what_changes": "the phase and its face", "about": "These values are gathered from the members' own records, and the series may have further members that aren't given here. A pair of members is compared in the methods that have both. The methods disagree on it if two put it in opposite orders, each by more than any stated margin, and it's otherwise too close to tell if one is within that margin. Signs are counted likewise. A percentage is null where the mean size is within the margin. Agreement between methods doesn't show that they're right.", "quantities": [{"quantity": "the segregation energy from the middle to the top layer, in eV for each atom of the first-named dopant", "methods_and_checks": ["Single points, in VASP unless another code is named, on r²SCAN+rVV10 structures that the learned potential PET-MAD searched, at 0 K with static nuclei. One-shot HSE06 is HSE06's energy and levels on r²SCAN+rVV10's orbitals, without self-consistency. Each member is in the lowest form that was found to keep its phase and its dopants' depth, and their sites in those needn't be alike. r²SCAN+rVV10's segregation energies, against 4 estimated from annealed surfaces (Y in ZrO2 and Al2O3, Ca in MgO and Mg in Al2O3): 143% off on average (our mark is 50%), and 3 are too large in size; 4 of 4 have the right sign. This missed our marks. Their trends across dopants, and the solution energies, are unchecked. A search with twice the effort, from another seed, found a lower form, by over 0.05 eV a cell, in 3 of 35 of the dopants' depths that keep their phase. The largest gain was 1.05 eV a cell, or 70% of their mean solution energy."], "members": [{"member": "monoclinic (P2₁/c), (-111)", "r²SCAN+rVV10": -0.308, "r²SCAN": -0.316, "PBEsol": -0.347, "LDA": -0.351, "one-shot HSE06": -0.32}, {"member": "monoclinic (P2₁/c), (001)", "note": "Its record lists doubts.", "r²SCAN+rVV10": -0.137, "r²SCAN": -0.132, "PBEsol": -0.152, "LDA": -0.162, "one-shot HSE06": -0.118}, {"member": "polar orthorhombic (Pca2₁), (001), with 2 × (OH⁻ added on the polarisation's positive face and H⁺ added on its negative one)", "note": "Its top is the polarisation's negative face.", "r²SCAN+rVV10": -0.23, "r²SCAN": -0.225, "PBEsol": -0.227, "LDA": -0.246, "one-shot HSE06": -0.226}, {"member": "polar orthorhombic (Pca2₁), (100)", "note": "Its record lists doubts.", "r²SCAN+rVV10": -0.297, "r²SCAN": -0.28, "PBEsol": -0.324, "LDA": -0.368, "one-shot HSE06": -0.304}, {"member": "tetragonal (P4₂/nmc), (101)", "r²SCAN+rVV10": -0.092, "r²SCAN": -0.092, "PBEsol": -0.146, "LDA": -0.179, "one-shot HSE06": -0.131}], "agreement": {"margin": 0.03, "all methods": {"on_each_member's_sign": {"agree": 5, "disagree": 0}, "on_each_pair's_order": {"agree": 8, "disagree": 0, "too_close_to_tell": 2}}, "r²SCAN against r²SCAN+rVV10": {"on_each_member's_sign": {"agree": 5, "disagree": 0}, "on_each_pair's_order": {"agree": 9, "disagree": 0, "too_close_to_tell": 1}, "mean_difference": 0.0038, "mean_absolute_difference_as_percent_of_the_mean_size": 3.3, "mean_absolute_difference_in_changes_between_members_as_percent_of_their_mean_size": 9.3}, "PBEsol against r²SCAN+rVV10": {"on_each_member's_sign": {"agree": 5, "disagree": 0}, "on_each_pair's_order": {"agree": 8, "disagree": 0, "too_close_to_tell": 2}, "mean_difference": -0.0264, "mean_absolute_difference_as_percent_of_the_mean_size": 13.0, "mean_absolute_difference_in_changes_between_members_as_percent_of_their_mean_size": 23.3}, "LDA against r²SCAN+rVV10": {"on_each_member's_sign": {"agree": 5, "disagree": 0}, "on_each_pair's_order": {"agree": 8, "disagree": 0, "too_close_to_tell": 2}, "mean_difference": -0.0484, "mean_absolute_difference_as_percent_of_the_mean_size": 22.7, "mean_absolute_difference_in_changes_between_members_as_percent_of_their_mean_size": 31.8}, "one-shot HSE06 against r²SCAN+rVV10": {"on_each_member's_sign": {"agree": 5, "disagree": 0}, "on_each_pair's_order": {"agree": 8, "disagree": 0, "too_close_to_tell": 2}, "mean_difference": -0.007, "mean_absolute_difference_as_percent_of_the_mean_size": 7.6, "mean_absolute_difference_in_changes_between_members_as_percent_of_their_mean_size": 22.3}}}, {"quantity": "the segregation energy from the middle to the second layer, in eV for each atom of the first-named dopant", "methods_and_checks": ["Single points, in VASP unless another code is named, on r²SCAN+rVV10 structures that the learned potential PET-MAD searched, at 0 K with static nuclei. One-shot HSE06 is HSE06's energy and levels on r²SCAN+rVV10's orbitals, without self-consistency. Each member is in the lowest form that was found to keep its phase and its dopants' depth, and their sites in those needn't be alike. r²SCAN+rVV10's segregation energies, against 4 estimated from annealed surfaces (Y in ZrO2 and Al2O3, Ca in MgO and Mg in Al2O3): 143% off on average (our mark is 50%), and 3 are too large in size; 4 of 4 have the right sign. This missed our marks. Their trends across dopants, and the solution energies, are unchecked. A search with twice the effort, from another seed, found a lower form, by over 0.05 eV a cell, in 3 of 35 of the dopants' depths that keep their phase. The largest gain was 1.05 eV a cell, or 70% of their mean solution energy."], "members": [{"member": "monoclinic (P2₁/c), (-111)", "r²SCAN+rVV10": -0.052, "r²SCAN": -0.056, "PBEsol": -0.051, "LDA": -0.054, "one-shot HSE06": -0.069}, {"member": "monoclinic (P2₁/c), (001)", "note": "Its record lists doubts.", "r²SCAN+rVV10": -0.029, "r²SCAN": -0.048, "PBEsol": -0.001, "LDA": 0.023, "one-shot HSE06": -0.084}, {"member": "polar orthorhombic (Pca2₁), (100)", "note": "Its record lists doubts.", "r²SCAN+rVV10": -0.068, "r²SCAN": -0.06, "PBEsol": -0.07, "LDA": -0.079, "one-shot HSE06": -0.055}, {"member": "tetragonal (P4₂/nmc), (101)", "r²SCAN+rVV10": -0.03, "r²SCAN": -0.037, "PBEsol": -0.03, "LDA": -0.033, "one-shot HSE06": -0.059}], "agreement": {"margin": 0.03, "all methods": {"on_each_member's_sign": {"agree": 2, "disagree": 0, "too_close_to_tell": 2}, "on_each_pair's_order": {"agree": 0, "disagree": 0, "too_close_to_tell": 6}}, "r²SCAN against r²SCAN+rVV10": {"on_each_member's_sign": {"agree": 2, "disagree": 0, "too_close_to_tell": 2}, "on_each_pair's_order": {"agree": 0, "disagree": 0, "too_close_to_tell": 6}, "mean_difference": -0.0055, "mean_absolute_difference_as_percent_of_the_mean_size": 21.2, "mean_absolute_difference_in_changes_between_members_as_percent_of_their_mean_size": null}, "PBEsol against r²SCAN+rVV10": {"on_each_member's_sign": {"agree": 2, "disagree": 0, "too_close_to_tell": 2}, "on_each_pair's_order": {"agree": 2, "disagree": 0, "too_close_to_tell": 4}, "mean_difference": 0.00675, "mean_absolute_difference_as_percent_of_the_mean_size": 17.3, "mean_absolute_difference_in_changes_between_members_as_percent_of_their_mean_size": null}, "LDA against r²SCAN+rVV10": {"on_each_member's_sign": {"agree": 2, "disagree": 0, "too_close_to_tell": 2}, "on_each_pair's_order": {"agree": 2, "disagree": 0, "too_close_to_tell": 4}, "mean_difference": 0.009, "mean_absolute_difference_as_percent_of_the_mean_size": 38.0, "mean_absolute_difference_in_changes_between_members_as_percent_of_their_mean_size": null}, "one-shot HSE06 against r²SCAN+rVV10": {"on_each_member's_sign": {"agree": 2, "disagree": 0, "too_close_to_tell": 2}, "on_each_pair's_order": {"agree": 0, "disagree": 0, "too_close_to_tell": 6}, "mean_difference": -0.022, "mean_absolute_difference_as_percent_of_the_mean_size": 63.7, "mean_absolute_difference_in_changes_between_members_as_percent_of_their_mean_size": null}}}, {"quantity": "the segregation energy from the second to the top layer, in eV for each atom of the first-named dopant", "methods_and_checks": ["Single points, in VASP unless another code is named, on r²SCAN+rVV10 structures that the learned potential PET-MAD searched, at 0 K with static nuclei. One-shot HSE06 is HSE06's energy and levels on r²SCAN+rVV10's orbitals, without self-consistency. Each member is in the lowest form that was found to keep its phase and its dopants' depth, and their sites in those needn't be alike. r²SCAN+rVV10's segregation energies, against 4 estimated from annealed surfaces (Y in ZrO2 and Al2O3, Ca in MgO and Mg in Al2O3): 143% off on average (our mark is 50%), and 3 are too large in size; 4 of 4 have the right sign. This missed our marks. Their trends across dopants, and the solution energies, are unchecked. A search with twice the effort, from another seed, found a lower form, by over 0.05 eV a cell, in 3 of 35 of the dopants' depths that keep their phase. The largest gain was 1.05 eV a cell, or 70% of their mean solution energy."], "members": [{"member": "monoclinic (P2₁/c), (-111)", "r²SCAN+rVV10": -0.257, "PBEsol": -0.296, "LDA": -0.297, "one-shot HSE06": -0.251}, {"member": "monoclinic (P2₁/c), (001)", "note": "Its record lists doubts.", "r²SCAN+rVV10": -0.108, "r²SCAN": -0.084, "PBEsol": -0.15, "LDA": -0.185, "one-shot HSE06": -0.034}, {"member": "polar orthorhombic (Pca2₁), (100)", "note": "Its record lists doubts.", "r²SCAN+rVV10": -0.228, "r²SCAN": -0.22, "PBEsol": -0.254, "LDA": -0.289, "one-shot HSE06": -0.249}, {"member": "tetragonal (P4₂/nmc), (101)", "r²SCAN+rVV10": -0.062, "r²SCAN": -0.056, "PBEsol": -0.116, "LDA": -0.146, "one-shot HSE06": -0.072}]}, {"quantity": "the solution energy in the middle, against the dopants' and the host's own compounds, in eV for each atom of the first-named dopant", "methods_and_checks": ["Single points, in VASP unless another code is named, on r²SCAN+rVV10 structures that the learned potential PET-MAD searched, at 0 K with static nuclei. One-shot HSE06 is HSE06's energy and levels on r²SCAN+rVV10's orbitals, without self-consistency. Each member is in the lowest form that was found to keep its phase and its dopants' depth, and their sites in those needn't be alike. r²SCAN+rVV10's segregation energies, against 4 estimated from annealed surfaces (Y in ZrO2 and Al2O3, Ca in MgO and Mg in Al2O3): 143% off on average (our mark is 50%), and 3 are too large in size; 4 of 4 have the right sign. This missed our marks. Their trends across dopants, and the solution energies, are unchecked. A search with twice the effort, from another seed, found a lower form, by over 0.05 eV a cell, in 3 of 35 of the dopants' depths that keep their phase. The largest gain was 1.05 eV a cell, or 70% of their mean solution energy."], "members": [{"member": "monoclinic (P2₁/c), (-111)", "r²SCAN+rVV10": 0.534, "r²SCAN": 0.557, "PBEsol": 0.491, "LDA": 0.494, "one-shot HSE06": 0.62}, {"member": "monoclinic (P2₁/c), (001)", "note": "Its record lists doubts.", "r²SCAN+rVV10": 0.35, "r²SCAN": 0.362, "PBEsol": 0.327, "LDA": 0.341, "one-shot HSE06": 0.399}, {"member": "polar orthorhombic (Pca2₁), (001), with 2 × (OH⁻ added on the polarisation's positive face and H⁺ added on its negative one)", "note": "Its top is the polarisation's negative face.", "r²SCAN+rVV10": 0.412, "r²SCAN": 0.422, "PBEsol": 0.354, "LDA": 0.37, "one-shot HSE06": 0.463}, {"member": "polar orthorhombic (Pca2₁), (100)", "note": "Its record lists doubts.", "r²SCAN+rVV10": 0.276, "r²SCAN": 0.265, "PBEsol": 0.251, "LDA": 0.293, "one-shot HSE06": 0.276}, {"member": "tetragonal (P4₂/nmc), (101)", "r²SCAN+rVV10": 0.444, "r²SCAN": 0.455, "PBEsol": 0.345, "LDA": 0.359, "one-shot HSE06": 0.481}], "agreement": {"margin": 0.03, "all methods": {"on_each_member's_sign": {"agree": 5, "disagree": 0}, "on_each_pair's_order": {"agree": 7, "disagree": 0, "too_close_to_tell": 3}}, "r²SCAN against r²SCAN+rVV10": {"on_each_member's_sign": {"agree": 5, "disagree": 0}, "on_each_pair's_order": {"agree": 10, "disagree": 0}, "mean_difference": 0.009, "mean_absolute_difference_as_percent_of_the_mean_size": 3.3, "mean_absolute_difference_in_changes_between_members_as_percent_of_their_mean_size": 11.5}, "PBEsol against r²SCAN+rVV10": {"on_each_member's_sign": {"agree": 5, "disagree": 0}, "on_each_pair's_order": {"agree": 7, "disagree": 0, "too_close_to_tell": 3}, "mean_difference": -0.0496, "mean_absolute_difference_as_percent_of_the_mean_size": 12.3, "mean_absolute_difference_in_changes_between_members_as_percent_of_their_mean_size": 30.3}, "LDA against r²SCAN+rVV10": {"on_each_member's_sign": {"agree": 5, "disagree": 0}, "on_each_pair's_order": {"agree": 7, "disagree": 0, "too_close_to_tell": 3}, "mean_difference": -0.0318, "mean_absolute_difference_as_percent_of_the_mean_size": 9.6, "mean_absolute_difference_in_changes_between_members_as_percent_of_their_mean_size": 38.9}, "one-shot HSE06 against r²SCAN+rVV10": {"on_each_member's_sign": {"agree": 5, "disagree": 0}, "on_each_pair's_order": {"agree": 9, "disagree": 0, "too_close_to_tell": 1}, "mean_difference": 0.0446, "mean_absolute_difference_as_percent_of_the_mean_size": 11.1, "mean_absolute_difference_in_changes_between_members_as_percent_of_their_mean_size": 30.5}}}, {"quantity": "the solution energy in the top layer, against the dopants' and the host's own compounds, in eV for each atom of the first-named dopant", "methods_and_checks": ["Single points, in VASP unless another code is named, on r²SCAN+rVV10 structures that the learned potential PET-MAD searched, at 0 K with static nuclei. One-shot HSE06 is HSE06's energy and levels on r²SCAN+rVV10's orbitals, without self-consistency. Each member is in the lowest form that was found to keep its phase and its dopants' depth, and their sites in those needn't be alike. r²SCAN+rVV10's segregation energies, against 4 estimated from annealed surfaces (Y in ZrO2 and Al2O3, Ca in MgO and Mg in Al2O3): 143% off on average (our mark is 50%), and 3 are too large in size; 4 of 4 have the right sign. This missed our marks. Their trends across dopants, and the solution energies, are unchecked. A search with twice the effort, from another seed, found a lower form, by over 0.05 eV a cell, in 3 of 35 of the dopants' depths that keep their phase. The largest gain was 1.05 eV a cell, or 70% of their mean solution energy."], "members": [{"member": "monoclinic (P2₁/c), (-111)", "r²SCAN+rVV10": 0.226, "r²SCAN": 0.241, "PBEsol": 0.144, "LDA": 0.143, "one-shot HSE06": 0.3}, {"member": "monoclinic (P2₁/c), (001)", "note": "Its record lists doubts.", "r²SCAN+rVV10": 0.212, "r²SCAN": 0.23, "PBEsol": 0.175, "LDA": 0.179, "one-shot HSE06": 0.282}, {"member": "polar orthorhombic (Pca2₁), (001), with 2 × (OH⁻ added on the polarisation's positive face and H⁺ added on its negative one)", "note": "Its top is the polarisation's negative face.", "r²SCAN+rVV10": 0.182, "r²SCAN": 0.197, "PBEsol": 0.127, "LDA": 0.124, "one-shot HSE06": 0.237}, {"member": "polar orthorhombic (Pca2₁), (100)", "note": "Its record lists doubts.", "r²SCAN+rVV10": -0.02, "r²SCAN": -0.014, "PBEsol": -0.073, "LDA": -0.074, "one-shot HSE06": -0.028}, {"member": "tetragonal (P4₂/nmc), (101)", "r²SCAN+rVV10": 0.352, "r²SCAN": 0.363, "PBEsol": 0.199, "LDA": 0.18, "one-shot HSE06": 0.35}], "agreement": {"margin": 0.03, "all methods": {"on_each_member's_sign": {"agree": 4, "disagree": 0, "too_close_to_tell": 1}, "on_each_pair's_order": {"agree": 6, "disagree": 0, "too_close_to_tell": 4}}, "r²SCAN against r²SCAN+rVV10": {"on_each_member's_sign": {"agree": 4, "disagree": 0, "too_close_to_tell": 1}, "on_each_pair's_order": {"agree": 8, "disagree": 0, "too_close_to_tell": 2}, "mean_difference": 0.013, "mean_absolute_difference_as_percent_of_the_mean_size": 6.6, "mean_absolute_difference_in_changes_between_members_as_percent_of_their_mean_size": 3.6}, "PBEsol against r²SCAN+rVV10": {"on_each_member's_sign": {"agree": 4, "disagree": 0, "too_close_to_tell": 1}, "on_each_pair's_order": {"agree": 6, "disagree": 0, "too_close_to_tell": 4}, "mean_difference": -0.076, "mean_absolute_difference_as_percent_of_the_mean_size": 38.3, "mean_absolute_difference_in_changes_between_members_as_percent_of_their_mean_size": 33.1}, "LDA against r²SCAN+rVV10": {"on_each_member's_sign": {"agree": 4, "disagree": 0, "too_close_to_tell": 1}, "on_each_pair's_order": {"agree": 6, "disagree": 0, "too_close_to_tell": 4}, "mean_difference": -0.08, "mean_absolute_difference_as_percent_of_the_mean_size": 40.3, "mean_absolute_difference_in_changes_between_members_as_percent_of_their_mean_size": 39.0}, "one-shot HSE06 against r²SCAN+rVV10": {"on_each_member's_sign": {"agree": 4, "disagree": 0, "too_close_to_tell": 1}, "on_each_pair's_order": {"agree": 8, "disagree": 0, "too_close_to_tell": 2}, "mean_difference": 0.0378, "mean_absolute_difference_as_percent_of_the_mean_size": 21.1, "mean_absolute_difference_in_changes_between_members_as_percent_of_their_mean_size": 29.9}}}, {"quantity": "the change in the top's vacuum level over the bottom's, with the dopants in the top layer, in eV", "methods_and_checks": [{"for": ["monoclinic (P2₁/c), (-111)", "monoclinic (P2₁/c), (001)", "polar orthorhombic (Pca2₁), (100)", "tetragonal (P4₂/nmc), (101)"], "about": "Single points, in VASP unless another code is named, on r²SCAN+rVV10 structures that the learned potential PET-MAD searched, at 0 K with static nuclei. One-shot HSE06 is HSE06's energy and levels on r²SCAN+rVV10's orbitals, without self-consistency. Each member is in the lowest form that was found to keep its phase and its dopants' depth, and their sites in those needn't be alike. It hasn't been checked against measurements. A search with twice the effort, from another seed, found a lower form, by over 0.05 eV a cell, in 3 of 35 of the dopants' depths that keep their phase. The largest gain was 1.05 eV a cell, or 70% of their mean solution energy. A doped film often has several nearly tied forms, and which is lowest can change the vacuum's step by 1 eV, or as much as its whole size."}, {"for": ["polar orthorhombic (Pca2₁), (001), with 2 × (OH⁻ added on the polarisation's positive face and H⁺ added on its negative one)"], "about": "Single points, in VASP unless another code is named, on r²SCAN+rVV10 structures that the learned potential PET-MAD searched, at 0 K with static nuclei. One-shot HSE06 is HSE06's energy and levels on r²SCAN+rVV10's orbitals, without self-consistency. Each member is in the lowest form that was found to keep its phase and its dopants' depth, and their sites in those needn't be alike. It hasn't been checked against measurements. A search with twice the effort, from another seed, found a lower form, by over 0.05 eV a cell, in 3 of 35 of the dopants' depths that keep their phase. The largest gain was 1.05 eV a cell, or 70% of their mean solution energy. With hydrogen on the faces, the levels depend on which of several nearly tied arrangements is lowest. In 33 of our first 94 watered films with several forms, those within 0.1 eV of each other differed by over 0.5 eV in the vacuum's step, and by up to 1.9 eV, or 30% of an ionisation energy. A doped film often has several nearly tied forms, and which is lowest can change the vacuum's step by 1 eV, or as much as its whole size."}], "members": [{"member": "monoclinic (P2₁/c), (-111)", "r²SCAN+rVV10": 0.06, "r²SCAN": 0.06, "PBEsol": 0.05, "LDA": 0.05}, {"member": "monoclinic (P2₁/c), (001)", "note": "Its record lists doubts. "}, {"member": "polar orthorhombic (Pca2₁), (001), with 2 × (OH⁻ added on the polarisation's positive face and H⁺ added on its negative one)", "note": "Its top is the polarisation's negative face.", "r²SCAN+rVV10": 0.0, "r²SCAN": 0.0, "PBEsol": 0.01, "LDA": 0.01}, {"member": "polar orthorhombic (Pca2₁), (100)", "note": "Its record lists doubts.", "r²SCAN+rVV10": -0.1, "r²SCAN": -0.1, "PBEsol": -0.09, "LDA": -0.1}, {"member": "tetragonal (P4₂/nmc), (101)", "r²SCAN+rVV10": -0.01, "r²SCAN": -0.01, "PBEsol": -0.01, "LDA": -0.01}]}]}